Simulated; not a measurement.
{"formula": "Cs2LiTlCl6", "space_group": "Fm-3m", "property": "lattice thermal conductivity", "of": {"temperature_K": 600}, "method": {"name": "the phonons' Boltzmann equation with three-phonon, four-phonon and isotope scattering, and wave-like tunnelling between branches, on forces from r²SCAN+rVV10", "program": "The DFT code, phono3py 4.13 and FourPhonon 1.3, with our own scripts for the force constants", "known_error": "In our tests near 300 K, some in PBEsol, crystals that were too anharmonic for this method or had imaginary modes came out at 0.3 to 4 times the measured value."}, "notes": ["The crystal is taken as perfectly ordered, and any mixing of its elements on one kind of site, as in a solid solution, would usually lower the conductivity, and greatly if their masses differ widely.", "Wavevectors q are in the reciprocal axes of the conventional cell.", "The vibrations are calculated without spin–orbit coupling, which can shift them with such heavy atoms.", "The remaining notes are on the crystal's structure and ground state.", "The gap of a halide in r²SCAN+rVV10 is typically 25 to 35% too narrow, by our tests."], "caution": "Some of these results are doubtful; see the notes after them.", "structure": {"cell": {"a": 10.329}, "sites": [["Cs", "8c", 0.25, 0.25, 0.25], ["Li", "4a", 0, 0, 0], ["Tl", "4b", 0.5, 0.5, 0.5], ["Cl", "24e", 0.2488, 0, 0]], "relaxed_in": "r²SCAN+rVV10", "starting_structure": "a calculated one from the Materials Project"}, "values": {"conductivity_W_per_m_K": null}, "ground_state": {"method": "r²SCAN+rVV10", "program": "dft", "energy_above_hull_meV_per_atom": 0, "magnetic_order": "none"}, "notes_on_the_results": {"notes": ["The conductivity isn't settled, since in displacements as large as thermal motion's at 600 K the cubic forces are 41.2% of the harmonic ones, and we trust force constants of the lattice at rest only up to 30%. The fitted force constants give no imaginary phonon.", "Its phonons' widths are on average 37.8% of their frequencies, counting none as over 100%, where we trust this perturbation theory only up to 8%. Without four-phonon scattering, whose calculated rates are unsure once they are so high, the mean width would be 19.0%. The solution itself came to 0.36 W/(m K), as a mean over directions. That and the figures below may be far off, and count as no values. In our tests, crystals that were too anharmonic mostly came out at 0.4 to 0.9 times their measured conductivities, but CuI at 4 times. The force constants were fitted to the forces in 52 randomly displaced supercells, with Born charges found by perturbation theory with r²SCAN.", "The heat capacity is 1.49 MJ/(m³ K). In displacements as large as classical thermal motion's, the cubic forces are 41% of the harmonic ones. The strongest bonds set that figure, which says little of a loosely held atom. Over all the modes, most of which carry little heat, the phonons' widths are on average 37.8% of their frequencies, and would be 19.0% without four-phonon scattering. Four-phonon collisions make 29% of the scattering of those that carry the heat.", "Half of the heat is carried by phonons below 33 cm⁻¹, and nine tenths below 112, in a spectrum that reaches 286. Half is carried by free paths of over 2.0 nm, in modes that hold 1.3% of the heat capacity. Half is carried by phonons that are faster than 1.7 km/s, and half by those that live longer than 1.2 ps. These medians follow whichever modes still carry the heat, so more scattering can raise them.", "By frequency, in steps of 25 cm⁻¹ from zero, the shares of the heat are 36, 35, 11, 6, 3, 2, 1, 0 and 2%, with 4% above 225. By branch, counted from the lowest at each wavevector, the first 6 carry 21, 26, 23, 1, 1 and 1%, and the other 24 together 27%.", "These are the 8 modes with the largest shares of the heat on this mesh of 729 wavevectors, each with its number of equivalent wavevectors, its frequency, speed and lifetime, and their joint share: branch 3 at q = (1/9, 1/9, 1/9), ×8, 21 cm⁻¹, 3.2 km/s, 4.8 ps, 9.4%; branch 1 at q = (2/9, 0, 0), ×6, 14 cm⁻¹, 1.9 km/s, 7.7 ps, 3.8%; branch 2 at q = (2/9, 0, 0), ×6, 14 cm⁻¹, 1.9 km/s, 7.7 ps, 3.8%; branch 3 at q = (1/3, 1/9, 1/9), ×24, 36 cm⁻¹, 2.6 km/s, 1.2 ps, 3.3%; branch 2 at q = (1/3, 1/9, 1/9), ×24, 22 cm⁻¹, 1.7 km/s, 2.6 ps, 3.2%; branch 2 at q = (2/9, 2/9, 0), ×12, 20 cm⁻¹, 1.9 km/s, 3.9 ps, 3.1%; branch 3 at q = (2/9, 2/9, 0), ×12, 32 cm⁻¹, 2.8 km/s, 1.7 ps, 3.0%; branch 3 at q = (2/9, 0, 0), ×6, 22 cm⁻¹, 2.9 km/s, 2.5 ps, 2.8%. The modes nearest Γ also stand for the longer waves that the mesh misses, so their shares, and those of the lowest frequencies, depend on the mesh. The four-phonon rates are sampled at random, so the lifetime and share of a mode that is scattered mostly that way can be far off.", "It would be 23% higher without four-phonon scattering, the same with one isotope of each element, and the same by relaxation times, which treat every collision as resisting the flow. Tunnelling between modes gives 56% of it, or 0.20 W/(m K), which is left out of the shares of the heat above. Our own correction for the longest sound waves, which phono3py's mesh samples poorly, gives 6% of the conductivity. In grains of 100 nm, whose walls scatter every phonon, it is 0.35 W/(m K), or 97% as much. That includes 0.20 W/(m K) of tunnelling, which was calculated again with the walls' scattering added to the modes' widths. Of the heat in those grains, tunnelling aside, half is carried below 36 cm⁻¹ and nine tenths below 117, and the lowest three branches carry 69%. Tunnelling isn't calculated again for the mean values without four-phonon scattering and with one isotope of each element, but is held at 0.20 W/(m K).", "By the fitted force constants, the lowest optical mode at Γ is 50 cm⁻¹, with 100% of its kinetic energy on Cl; and the lowest mode of the waves that double the cell, at L, is 38 cm⁻¹, moving the atoms mostly across the wavevector, with 46% of its kinetic energy on Cs, 28% on Tl and 27% on Cl. Under 40 cm⁻¹ the fit can be off by tens of cm⁻¹, and can hide a weak instability. A mode can be low because its atoms are heavy, so these shares needn't show which atom is held most loosely.", "At 600 K its phonons are strongly damped. Heat then also shifts their frequencies, which is left out, and can change the value by a third or more.", "A separate calculation of its harmonic spectrum, by frozen waves, found no imaginary mode at its own wavevectors."]}, "run_times": {"this_property": ["Drawing of randomly displaced supercells: 1 s on 4 vCPUs (AMD EPYC).", "r²SCAN+rVV10 single point, 30 runs: from 5 s (30 atoms, 4 k-points) to 11 s (50 atoms, 2 k-points) on 4 vCPUs (AMD EPYC), summing to 4.0 min.", "r²SCAN+rVV10 single point, 26 runs: from 4 s (30 atoms, 9 k-points) to 26 s (50 atoms, 4 k-points) on 16 vCPUs, summing to 3.9 min.", "r²SCAN DFPT permittivity and Born charges with their ground state (10 atoms, 4×4×4 k-mesh, further k-points of its own for the field's response): 10 s on 4 vCPUs (AMD EPYC).", "phono3py and FourPhonon, phonon Boltzmann transport with three-phonon scattering and randomly sampled four-phonon processes, after a fit of force constants to given forces (10 atoms, 729 three-phonon q-points): 45 s on 16 vCPUs (Intel Xeon).", "Together these used 91 vCPU-minutes."]}}